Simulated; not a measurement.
{"material": "amorphous Ho₀.₈Mg₀.₂O₁.₄ on InGaP₂", "family": "amorphous insulators on silicon, germanium and other cubic channels", "design": {"channel": "InGaP2", "host": "Ho", "guest": "Mg", "share": 0.2, "nitrogen": 0}, "what": "one periodic stack of amorphous Ho₀.₈Mg₀.₂O₁.₄ and InGaP₂(001), with two interfaces", "formula": "Ga24Ho44In24Mg11O89P40", "method": "A stack is periodic, with two abrupt interfaces on InGaP₂(001), and has no native oxide, interlayer, hydrogen or fixed charge. Both of the channel's faces end in Ga and In. The insulator has just enough extra anions to take the electrons of the faces' cut bonds. The channel is an unstrained, ordered cell of eight atoms, and not a random alloy. The insulator was melted and quenched between the faces by the learned potential PET-MAD, with every mass set to 25 u, under restraints that keep the channel whole, its back bonds free of anions, the anions apart and the film unpolarised. Then r²SCAN relaxed it for up to about eight steps at one k-point, with the channel's inner planes held, and lined up the two sides by the potentials at their atoms. The insulator's edges are medians over 6 cells of the glass alone, which PET-MAD quenched and r²SCAN relaxed. They are from PBE0 with 1/ε∞ of exact exchange, in one snapshot of PET-MAD's zero-point and 300 K vibrations. The channel's edges are HSE06's at r²SCAN's lattice, with the valence edge raised as spin–orbit coupling raises r²SCAN's. The code is our DFT code, but for the channel's lattice and spin–orbit shift and the glass's ε∞, which are VASP's.", "check_against_measurements": {"summary": "This method failed its check, against internal photoemission from one group on 12 channels and photoemission from seven groups on silicon. Between channels, a change in the insulator's conduction edge over the channel's valence edge was 0.68 eV off (root mean square), where 0.5 was allowed and predicting no change gives 0.70. A change of insulator was 0.69 eV off for electrons, against 0.64, and 0.87 for holes, against 0.92. Without silica, both were about twice as far off as predicting no change. Against internal photoemission, the conduction edges of insulators other than silica lay 0.5 eV too low on silicon, on average, and 0.5 eV too high on germanium. Barriers for holes were 0.7 eV too high on average, and Al₂O₃'s and HfO₂'s on silicon 0.9 to 2.3 eV too high. Nine of the alloy channels weren't compared, SiGe among them. The channel's gap, which the barrier for electrons subtracts, is unchecked, as are the density, the permittivity and the bonds.", "properties": {}}, "known_limit": "Where our DFT code holds a lanthanide's 4f shell in the core, it uses pslibrary's PAW files with an added f projector. That projector was set by agreement with VASP, so a repeat in VASP isn't wholly independent.", "caveats": ["The potential feels no long-range field, and it sets where the ions near the interface end up, and so the interface's dipole. Melting eight pairs again in r²SCAN moved their mean barriers by up to 0.7 eV, and the standard errors leave that out.", "A stack has a gap if r²SCAN gives it over 0.3 eV at its one k-point. The others are averaged in, and the mean is unsound if they are the majority.", "The learned potential treated Ho as Y. DFT has Ho with its 4f shell in the core, so the edges leave out any 4f levels.", "By our own rule, a cell is partly crystallised if its cations' strongest Bragg peak is over half a perfect crystal's. Glassy ones have 0.15 to 0.4 of it, and some lie between.", "The hybrid's gaps of these glasses can miss those of real films by about 2 eV either way. Silica's is 9.9 eV against a measured 8.9 (Afanas'ev and Stesmans, 2000)."], "this_stack": {"electron_barrier_ev": 1.233, "hole_barrier_ev": 2.565, "r2scan_gap_at_one_k_point_ev": 1.982}, "mean_of_all_stacks": {"electron_barrier_ev": 1.529, "hole_barrier_ev": 2.268, "percent_with_a_gap": 100.0}, "partly_crystallised": false, "strongest_bragg_peak_of_the_cations": 0.212, "mean_atom_of_the_channel_faces": {"bonds_to_insulator_anions": 2.125, "bonds_to_insulator_cations": 0.188, "bonds_along_the_face": 0.0, "share_with_under_four_bonds": 0.0}, "largest_force_left_ev_angstrom": 0.041, "quench_ps": 13.8, "structure_from_learned_potential": {"lattice_angstrom": [[11.355, 0.0, 0.0], [0.0, 11.355, 0.0], [0.0, 0.0, 32.757]], "sites_fractional": [["Ga", 0.0078, 0.9725, 0.437], ["In", 0.2553, 0.2678, 0.4359], ["Ga", 0.0046, 0.4968, 0.4266], ["In", 0.2359, 0.7221, 0.4332], ["Ga", 0.5262, 0.9998, 0.4305], ["In", 0.7696, 0.2315, 0.4364], ["Ga", 0.4857, 0.4866, 0.4352], ["In", 0.7814, 0.7675, 0.4315], ["P", 0.1179, 0.3687, 0.3862], ["P", 0.386, 0.1229, 0.3941], ["P", 0.1181, 0.8615, 0.3898], ["P", 0.3879, 0.6191, 0.3902], ["P", 0.6266, 0.369, 0.3952], ["P", 0.9046, 0.1164, 0.3921], ["P", 0.6247, 0.8668, 0.3886], ["P", 0.8905, 0.6274, 0.387], ["Ga", 0.0013, 0.2474, 0.3456], ["In", 0.2511, 0.0, 0.3485], ["Ga", 0.0019, 0.7502, 0.3444], ["In", 0.2507, 0.5004, 0.3455], ["Ga", 0.5012, 0.2491, 0.3494], ["In", 0.7563, 0.0042, 0.3471], ["Ga", 0.5003, 0.747, 0.3466], ["In", 0.7483, 0.498, 0.3476], ["P", 0.1144, 0.125, 0.3033], ["P", 0.3856, 0.375, 0.3033], ["P", 0.1144, 0.625, 0.3033], ["P", 0.3856, 0.875, 0.3033], ["P", 0.6144, 0.125, 0.3033], ["P", 0.8856, 0.375, 0.3033], ["P", 0.6144, 0.625, 0.3033], ["P", 0.8856, 0.875, 0.3033], ["Ga", 0.0, 0.0, 0.26], ["In", 0.25, 0.25, 0.26], ["Ga", 0.0, 0.5, 0.26], ["In", 0.25, 0.75, 0.26], ["Ga", 0.5, 0.0, 0.26], ["In", 0.75, 0.25, 0.26], ["Ga", 0.5, 0.5, 0.26], ["In", 0.75, 0.75, 0.26], ["P", 0.1144, 0.375, 0.2166], ["P", 0.3856, 0.125, 0.2166], ["P", 0.1144, 0.875, 0.2166], ["P", 0.3856, 0.625, 0.2166], ["P", 0.6144, 0.375, 0.2166], ["P", 0.8856, 0.125, 0.2166], ["P", 0.6144, 0.875, 0.2166], ["P", 0.8856, 0.625, 0.2166], ["Ga", 0.0, 0.25, 0.1733], ["In", 0.25, 0.0, 0.1733], ["Ga", 0.0, 0.75, 0.1733], ["In", 0.25, 0.5, 0.1733], ["Ga", 0.5, 0.25, 0.1733], ["In", 0.75, 0.0, 0.1733], ["Ga", 0.5, 0.75, 0.1733], ["In", 0.75, 0.5, 0.1733], ["P", 0.1144, 0.125, 0.13], ["P", 0.3856, 0.375, 0.13], ["P", 0.1144, 0.625, 0.13], ["P", 0.3856, 0.875, 0.13], ["P", 0.6144, 0.125, 0.13], ["P", 0.8856, 0.375, 0.13], ["P", 0.6144, 0.625, 0.13], ["P", 0.8856, 0.875, 0.13], ["Ga", 0.9936, 0.0041, 0.0877], ["In", 0.2455, 0.2558, 0.0855], ["Ga", 0.9973, 0.5018, 0.0871], ["In", 0.249, 0.7535, 0.0877], ["Ga", 0.4975, 0.0098, 0.0826], ["In", 0.7459, 0.2488, 0.0845], ["Ga", 0.4949, 0.5094, 0.086], ["In", 0.7425, 0.7561, 0.0841], ["P", 0.1126, 0.3883, 0.0418], ["P", 0.3731, 0.1371, 0.0381], ["P", 0.1176, 0.8866, 0.047], ["P", 0.3832, 0.6426, 0.0408], ["P", 0.607, 0.3854, 0.0435], ["P", 0.8736, 0.1099, 0.042], ["P", 0.6213, 0.8909, 0.0367], ["P", 0.8807, 0.6216, 0.0422], ["Ga", 0.9928, 0.2477, 0.0078], ["In", 0.2267, 0.0122, 0.995], ["Ga", 0.0117, 0.7506, 0.0093], ["In", 0.2392, 0.5259, 0.997], ["Ga", 0.4679, 0.2937, 0.9988], ["In", 0.7798, 0.9685, 0.9817], ["Ga", 0.479, 0.7935, 0.997], ["In", 0.7624, 0.4793, 0.9983], ["O", 0.486, 0.8196, 0.666], ["O", 0.0957, 0.1817, 0.8659], ["O", 0.393, 0.1363, 0.8632], ["Ho", 0.2604, 0.2798, 0.8482], ["Ho", 0.7296, 0.4947, 0.4937], ["O", 0.3365, 0.4588, 0.5346], ["Mg", 0.9342, 0.4111, 0.7072], ["O", 0.4021, 0.1232, 0.7085], ["O", 0.1042, 0.379, 0.7106], ["Ho", 0.8726, 0.1619, 0.7462], ["O", 0.8918, 0.4204, 0.4591], ["O", 0.8192, 0.2046, 0.4986], ["O", 0.1455, 0.2884, 0.4842], ["O", 0.1489, 0.7686, 0.8732], ["O", 0.5616, 0.5673, 0.7497], ["O", 0.117, 0.0026, 0.4765], ["O", 0.7554, 0.6407, 0.8012], ["Ho", 0.5565, 0.2668, 0.839], ["Ho", 0.4186, 0.9734, 0.8267], ["Mg", 0.8114, 0.7582, 0.8421], ["Ho", 0.0438, 0.0792, 0.92], ["Ho", 0.2308, 0.4767, 0.659], ["O", 0.8359, 0.4313, 0.5463], ["O", 0.6435, 0.1574, 0.8857], ["O", 0.8503, 0.094, 0.9343], ["O", 0.5628, 0.6574, 0.5706], ["Ho", 0.8704, 0.7975, 0.5287], ["O", 0.4883, 0.711, 0.9481], ["Mg", 0.1494, 0.0799, 0.606], ["Ho", 0.4658, 0.5159, 0.9182], ["Ho", 0.7611, 0.5161, 0.8813], ["Ho", 0.9439, 0.2827, 0.8393], ["O", 0.8803, 0.0575, 0.6813], ["Mg", 0.6958, 0.7473, 0.6023], ["O", 0.1969, 0.0942, 0.6642], ["Ho", 0.2013, 0.5976, 0.8457], ["Ho", 0.2369, 0.2939, 0.547], ["O", 0.7025, 0.0553, 0.7326], ["O", 0.2521, 0.9184, 0.8036], ["Mg", 0.5842, 0.7944, 0.9025], ["Mg", 0.7271, 0.2706, 0.5517], ["O", 0.4206, 0.3859, 0.8657], ["O", 0.6906, 0.6496, 0.653], ["Ho", 0.2818, 0.7611, 0.7633], ["Ho", 0.0052, 0.7733, 0.9194], ["Ho", 0.1943, 0.5804, 0.5157], ["O", 0.7675, 0.6822, 0.4885], ["Ho", 0.4124, 0.2422, 0.645], ["O", 0.9103, 0.8375, 0.9736], ["O", 0.886, 0.8625, 0.7995], ["O", 0.9291, 0.347, 0.7725], ["O", 0.6819, 0.8676, 0.5373], ["Ho", 0.5567, 0.1728, 0.7408], ["O", 0.3805, 0.4129, 0.9711], ["O", 0.2714, 0.61, 0.7124], ["Ho", 0.3505, 0.9621, 0.6732], ["Ho", 0.6889, 0.9225, 0.7807], ["O", 0.1729, 0.9538, 0.5608], ["O", 0.8947, 0.4637, 0.6455], ["O", 0.8767, 0.9006, 0.4629], ["Ho", 0.3018, 0.9488, 0.5114], ["Mg", 0.0494, 0.039, 0.5296], ["O", 0.8661, 0.7157, 0.5939], ["O", 0.8535, 0.3456, 0.8906], ["O", 0.6965, 0.4057, 0.8303], ["O", 0.6292, 0.1247, 0.5426], ["O", 0.3516, 0.3613, 0.6958], ["O", 0.2619, 0.3131, 0.7795], ["O", 0.4379, 0.8849, 0.8849], ["Ho", 0.7757, 0.0194, 0.8742], ["Ho", 0.5114, 0.2205, 0.4971], ["O", 0.2695, 0.3169, 0.6132], ["O", 0.5043, 0.8231, 0.7775], ["O", 0.7914, 0.2257, 0.6048], ["O", 0.2478, 0.8159, 0.6339], ["O", 0.3877, 0.9174, 0.9713], ["Ho", 0.3911, 0.4595, 0.7522], ["O", 0.1003, 0.1584, 0.9769], ["O", 0.7427, 0.8147, 0.7239], ["Ho", 0.0941, 0.8064, 0.5959], ["O", 0.1133, 0.426, 0.8332], ["O", 0.8402, 0.1263, 0.8152], ["O", 0.0842, 0.6239, 0.6364], ["O", 0.0905, 0.4409, 0.5482], ["O", 0.5577, 0.3507, 0.6217], ["Mg", 0.1676, 0.7272, 0.6814], ["O", 0.0704, 0.1822, 0.5618], ["Ho", 0.5391, 0.7579, 0.5102], ["O", 0.675, 0.8638, 0.8473], ["O", 0.1175, 0.6741, 0.971], ["Mg", 0.7494, 0.0373, 0.5083], ["Ho", 0.7416, 0.2617, 0.9369], ["Ho", 0.8814, 0.6538, 0.6642], ["Ho", 0.2157, 0.2137, 0.7204], ["Ho", 0.5939, 0.7093, 0.7046], ["O", 0.6753, 0.4606, 0.9399], ["O", 0.4666, 0.9161, 0.473], ["O", 0.8682, 0.3313, 0.983], ["O", 0.6028, 0.3709, 0.5259], ["O", 0.957, 0.931, 0.8807], ["O", 0.1225, 0.5801, 0.4537], ["O", 0.5532, 0.2104, 0.9603], ["O", 0.8828, 0.6663, 0.8846], ["Ho", 0.0541, 0.975, 0.6926], ["Ho", 0.5634, 0.9915, 0.5819], ["O", 0.6577, 0.9386, 0.9302], ["O", 0.5921, 0.6291, 0.8765], ["O", 0.7652, 0.3135, 0.7118], ["O", 0.2223, 0.8708, 0.7137], ["O", 0.1618, 0.9344, 0.938], ["Ho", 0.9186, 0.715, 0.7588], ["Ho", 0.4859, 0.4757, 0.5743], ["O", 0.364, 0.5608, 0.6195], ["O", 0.3538, 0.1456, 0.5209], ["O", 0.2915, 0.7449, 0.4933], ["O", 0.0587, 0.1119, 0.7412], ["O", 0.8925, 0.9849, 0.5451], ["Ho", 0.9768, 0.3147, 0.5133], ["Ho", 0.0743, 0.888, 0.8262], ["Ho", 0.7362, 0.355, 0.6464], ["O", 0.709, 0.9291, 0.6256], ["O", 0.9969, 0.7784, 0.6993], ["Ho", 0.9646, 0.5347, 0.5838], ["O", 0.4336, 0.0641, 0.6224], ["O", 0.4114, 0.3529, 0.455], ["O", 0.5405, 0.3367, 0.7715], ["O", 0.6322, 0.1043, 0.4562], ["Ho", 0.861, 0.0497, 0.6107], ["O", 0.1008, 0.7133, 0.7906], ["Ho", 0.3026, 0.794, 0.9223], ["Ho", 0.5002, 0.0584, 0.9234], ["Mg", 0.1004, 0.395, 0.7732], ["O", 0.3539, 0.607, 0.8018], ["Ho", 0.5512, 0.6611, 0.8123], ["O", 0.8607, 0.5593, 0.7245], ["Ho", 0.7253, 0.455, 0.7674], ["Mg", 0.7438, 0.9532, 0.6862], ["O", 0.5566, 0.0837, 0.7982], ["O", 0.5564, 0.5803, 0.4735], ["Ho", 0.4109, 0.7391, 0.6116], ["O", 0.0258, 0.9625, 0.625], ["O", 0.0477, 0.6904, 0.5429], ["O", 0.432, 0.8637, 0.5573], ["O", 0.3048, 0.6048, 0.9014]]}, "structure_after_r2scan": {"lattice_angstrom": [[11.355, 0.0, 0.0], [0.0, 11.355, 0.0], [0.0, 0.0, 32.757]], "sites_fractional": [["Ga", 0.0064, 0.9705, 0.4391], ["In", 0.2562, 0.2686, 0.4379], ["Ga", 0.0042, 0.4973, 0.4285], ["In", 0.2354, 0.7207, 0.4353], ["Ga", 0.5262, 0.9983, 0.4335], ["In", 0.7672, 0.2316, 0.4377], ["Ga", 0.4863, 0.4846, 0.4384], ["In", 0.7806, 0.7664, 0.4338], ["P", 0.1172, 0.3681, 0.3878], ["P", 0.3858, 0.1218, 0.396], ["P", 0.1169, 0.8601, 0.3912], ["P", 0.3885, 0.6179, 0.3921], ["P", 0.6263, 0.3694, 0.3966], ["P", 0.9041, 0.1162, 0.3936], ["P", 0.6236, 0.8655, 0.3905], ["P", 0.8907, 0.6284, 0.3883], ["Ga", 0.0011, 0.2469, 0.3463], ["In", 0.251, 0.9997, 0.3494], ["Ga", 0.0018, 0.7497, 0.3448], ["In", 0.2505, 0.5002, 0.3465], ["Ga", 0.5009, 0.2484, 0.3502], ["In", 0.7554, 0.0029, 0.3482], ["Ga", 0.4996, 0.7462, 0.3473], ["In", 0.7484, 0.4978, 0.3483], ["P", 0.1144, 0.125, 0.3033], ["P", 0.3856, 0.375, 0.3033], ["P", 0.1144, 0.625, 0.3033], ["P", 0.3856, 0.875, 0.3033], ["P", 0.6144, 0.125, 0.3033], ["P", 0.8856, 0.375, 0.3033], ["P", 0.6144, 0.625, 0.3033], ["P", 0.8856, 0.875, 0.3033], ["Ga", 0.0, 0.0, 0.26], ["In", 0.25, 0.25, 0.26], ["Ga", 0.0, 0.5, 0.26], ["In", 0.25, 0.75, 0.26], ["Ga", 0.5, 0.0, 0.26], ["In", 0.75, 0.25, 0.26], ["Ga", 0.5, 0.5, 0.26], ["In", 0.75, 0.75, 0.26], ["P", 0.1144, 0.375, 0.2166], ["P", 0.3856, 0.125, 0.2166], ["P", 0.1144, 0.875, 0.2166], ["P", 0.3856, 0.625, 0.2166], ["P", 0.6144, 0.375, 0.2166], ["P", 0.8856, 0.125, 0.2166], ["P", 0.6144, 0.875, 0.2166], ["P", 0.8856, 0.625, 0.2166], ["Ga", 0.0, 0.25, 0.1733], ["In", 0.25, 0.0, 0.1733], ["Ga", 0.0, 0.75, 0.1733], ["In", 0.25, 0.5, 0.1733], ["Ga", 0.5, 0.25, 0.1733], ["In", 0.75, 0.0, 0.1733], ["Ga", 0.5, 0.75, 0.1733], ["In", 0.75, 0.5, 0.1733], ["P", 0.1144, 0.125, 0.13], ["P", 0.3856, 0.375, 0.13], ["P", 0.1144, 0.625, 0.13], ["P", 0.3856, 0.875, 0.13], ["P", 0.6144, 0.125, 0.13], ["P", 0.8856, 0.375, 0.13], ["P", 0.6144, 0.625, 0.13], ["P", 0.8856, 0.875, 0.13], ["Ga", 0.9931, 0.0042, 0.0876], ["In", 0.2456, 0.2557, 0.0849], ["Ga", 0.9972, 0.5018, 0.0866], ["In", 0.2493, 0.7531, 0.0875], ["Ga", 0.4977, 0.0092, 0.082], ["In", 0.7456, 0.2488, 0.0844], ["Ga", 0.4947, 0.5091, 0.0858], ["In", 0.7424, 0.7563, 0.0839], ["P", 0.112, 0.388, 0.0409], ["P", 0.3735, 0.1367, 0.0375], ["P", 0.1167, 0.8864, 0.0472], ["P", 0.3828, 0.6406, 0.0405], ["P", 0.6066, 0.385, 0.0433], ["P", 0.8726, 0.1096, 0.0418], ["P", 0.6204, 0.8898, 0.0362], ["P", 0.8802, 0.6213, 0.0418], ["Ga", 0.9914, 0.2466, 0.0069], ["In", 0.2254, 0.0102, 0.9947], ["Ga", 0.011, 0.7518, 0.0089], ["In", 0.2386, 0.5265, 0.9959], ["Ga", 0.469, 0.2932, 0.9979], ["In", 0.7789, 0.9703, 0.9812], ["Ga", 0.4761, 0.7911, 0.9968], ["In", 0.7616, 0.4774, 0.9976], ["O", 0.4779, 0.8143, 0.6695], ["O", 0.0959, 0.1851, 0.8672], ["O", 0.3924, 0.1363, 0.8624], ["Ho", 0.2593, 0.2791, 0.8473], ["Ho", 0.7293, 0.4933, 0.4959], ["O", 0.3325, 0.4614, 0.5376], ["Mg", 0.931, 0.4109, 0.7077], ["O", 0.397, 0.1205, 0.7104], ["O", 0.1016, 0.3776, 0.7107], ["Ho", 0.8709, 0.1617, 0.7473], ["O", 0.8917, 0.4242, 0.4622], ["O", 0.8199, 0.2074, 0.5002], ["O", 0.146, 0.2923, 0.4863], ["O", 0.1455, 0.763, 0.8736], ["O", 0.558, 0.5637, 0.7497], ["O", 0.1162, 0.9993, 0.4787], ["O", 0.7495, 0.6403, 0.8015], ["Ho", 0.5518, 0.2667, 0.8382], ["Ho", 0.4145, 0.9704, 0.8271], ["Mg", 0.8064, 0.7572, 0.8424], ["Ho", 0.0433, 0.0767, 0.9193], ["Ho", 0.2282, 0.474, 0.6595], ["O", 0.8345, 0.4317, 0.5486], ["O", 0.6422, 0.158, 0.8848], ["O", 0.8507, 0.0964, 0.9331], ["O", 0.5548, 0.6523, 0.573], ["Ho", 0.8672, 0.7967, 0.531], ["O", 0.4855, 0.7097, 0.9476], ["Mg", 0.1457, 0.0799, 0.6068], ["Ho", 0.4647, 0.517, 0.9179], ["Ho", 0.7554, 0.5164, 0.8806], ["Ho", 0.9471, 0.2835, 0.8396], ["O", 0.8783, 0.0556, 0.6831], ["Mg", 0.6939, 0.7478, 0.6017], ["O", 0.1948, 0.0912, 0.6652], ["Ho", 0.2027, 0.5941, 0.8469], ["Ho", 0.2353, 0.2954, 0.5481], ["O", 0.7017, 0.0555, 0.7351], ["O", 0.2493, 0.9109, 0.8052], ["Mg", 0.5823, 0.7966, 0.9023], ["Mg", 0.7275, 0.2685, 0.5535], ["O", 0.4177, 0.3849, 0.8659], ["O", 0.6898, 0.653, 0.6538], ["Ho", 0.2745, 0.7566, 0.7641], ["Ho", 0.0022, 0.7715, 0.9193], ["Ho", 0.1915, 0.5815, 0.5177], ["O", 0.7675, 0.6803, 0.491], ["Ho", 0.4117, 0.241, 0.6464], ["O", 0.9104, 0.839, 0.9733], ["O", 0.8826, 0.8612, 0.8005], ["O", 0.9279, 0.3459, 0.7739], ["O", 0.6796, 0.8509, 0.5452], ["Ho", 0.5531, 0.1693, 0.7417], ["O", 0.3823, 0.4143, 0.971], ["O", 0.2659, 0.6048, 0.7141], ["Ho", 0.3466, 0.9608, 0.6744], ["Ho", 0.682, 0.9205, 0.7822], ["O", 0.1699, 0.9524, 0.5626], ["O", 0.8907, 0.4643, 0.6462], ["O", 0.8732, 0.9012, 0.4661], ["Ho", 0.3009, 0.9468, 0.5138], ["Mg", 0.0465, 0.0389, 0.5311], ["O", 0.8664, 0.7164, 0.5959], ["O", 0.85, 0.3481, 0.8889], ["O", 0.6845, 0.4108, 0.8302], ["O", 0.6303, 0.12, 0.5446], ["O", 0.3474, 0.3586, 0.6965], ["O", 0.2596, 0.3116, 0.7795], ["O", 0.4343, 0.8872, 0.8855], ["Ho", 0.7785, 0.0219, 0.8735], ["Ho", 0.5114, 0.2171, 0.4994], ["O", 0.2705, 0.3152, 0.6145], ["O", 0.5041, 0.8216, 0.7818], ["O", 0.79, 0.2225, 0.6072], ["O", 0.2442, 0.8135, 0.6351], ["O", 0.382, 0.9116, 0.9725], ["Ho", 0.3875, 0.4568, 0.7521], ["O", 0.0976, 0.1558, 0.9764], ["O", 0.7365, 0.8139, 0.7263], ["Ho", 0.091, 0.8073, 0.5974], ["O", 0.1144, 0.4248, 0.8335], ["O", 0.8417, 0.1291, 0.8167], ["O", 0.0807, 0.6214, 0.6381], ["O", 0.0892, 0.4414, 0.5504], ["O", 0.5551, 0.3506, 0.6246], ["Mg", 0.1637, 0.7243, 0.6825], ["O", 0.0702, 0.1838, 0.5625], ["Ho", 0.5354, 0.7539, 0.5134], ["O", 0.6764, 0.8689, 0.8491], ["O", 0.1161, 0.676, 0.9706], ["Mg", 0.7528, 0.0422, 0.5084], ["Ho", 0.7413, 0.2626, 0.9351], ["Ho", 0.88, 0.652, 0.6645], ["Ho", 0.2125, 0.2131, 0.7204], ["Ho", 0.5937, 0.7061, 0.705], ["O", 0.6736, 0.4595, 0.9388], ["O", 0.4711, 0.9175, 0.4778], ["O", 0.8656, 0.329, 0.9823], ["O", 0.6009, 0.3678, 0.5284], ["O", 0.9574, 0.9291, 0.8812], ["O", 0.1219, 0.5797, 0.4564], ["O", 0.5549, 0.2096, 0.9598], ["O", 0.8761, 0.6669, 0.8858], ["Ho", 0.0517, 0.9747, 0.6934], ["Ho", 0.5615, 0.9884, 0.5834], ["O", 0.6561, 0.9425, 0.9304], ["O", 0.5881, 0.6299, 0.8762], ["O", 0.7658, 0.3131, 0.7125], ["O", 0.2182, 0.8683, 0.7148], ["O", 0.1605, 0.9332, 0.9374], ["Ho", 0.9117, 0.7169, 0.7586], ["Ho", 0.4824, 0.474, 0.5767], ["O", 0.3628, 0.5593, 0.6226], ["O", 0.3536, 0.1448, 0.5242], ["O", 0.2903, 0.7456, 0.4959], ["O", 0.0563, 0.1126, 0.7413], ["O", 0.8888, 0.9838, 0.5474], ["Ho", 0.9769, 0.3178, 0.5149], ["Ho", 0.0714, 0.8796, 0.8267], ["Ho", 0.7352, 0.3533, 0.6474], ["O", 0.7037, 0.932, 0.6284], ["O", 0.9911, 0.7789, 0.7003], ["Ho", 0.963, 0.5363, 0.5851], ["O", 0.4373, 0.0621, 0.6257], ["O", 0.4133, 0.3499, 0.4584], ["O", 0.5373, 0.3336, 0.7714], ["O", 0.6327, 0.1039, 0.459], ["Ho", 0.8554, 0.0461, 0.6128], ["O", 0.0962, 0.7115, 0.7905], ["Ho", 0.3005, 0.7945, 0.9224], ["Ho", 0.5037, 0.0616, 0.9211], ["Mg", 0.0987, 0.3963, 0.773], ["O", 0.3503, 0.6034, 0.8023], ["Ho", 0.5468, 0.6542, 0.8119], ["O", 0.856, 0.5592, 0.7254], ["Ho", 0.7203, 0.4543, 0.7674], ["Mg", 0.7419, 0.9528, 0.6886], ["O", 0.5517, 0.0816, 0.7985], ["O", 0.5555, 0.579, 0.477], ["Ho", 0.4078, 0.7367, 0.6142], ["O", 0.0222, 0.9627, 0.6263], ["O", 0.0461, 0.6893, 0.5453], ["O", 0.4283, 0.8612, 0.5601], ["O", 0.3016, 0.6027, 0.9029]]}, "definitions": "The barrier for holes is the channel's valence edge less the insulator's, and that for electrons is the insulator's conduction edge less the channel's. By our own rule, the glass's valence edge passes over one filled level for every 20 anions, which in oxides usually puts it 0.2 to 0.7 eV under the highest, and with nitrogen can put it further. Its conduction edge passes over up to as many empty levels that are spread over fewer than ten atoms.", "run_times": ["r²SCAN and HSE06 on the channel's crystal in our DFT code (8 atoms): 85 s on 16 vCPUs (Intel Xeon).", "melt, quench and vibrations of the glass with PET-MAD, 6 runs (96 atoms): 2,097 to 2,269 s each on 4 vCPUs (AMD EPYC).", "r²SCAN relaxation of the glass in our DFT code, 6 runs (96 atoms): 159 to 486 s each on 16 vCPUs (AMD EPYC, Intel Xeon).", "levels of the glass in our DFT code, once with HSE06 and twice with dielectric-dependent PBE0, 6 runs (96 atoms): 196 to 434 s each on 16 vCPUs (AMD EPYC, Intel Xeon).", "melt and quench of the insulator on the channel with PET-MAD, 10 runs (232 atoms): 921 to 1,256 s each on 16 vCPUs (AMD EPYC).", "r²SCAN relaxation of the stack in our DFT code, 10 runs (232 atoms): 219 to 548 s each on 16 vCPUs (AMD EPYC, Intel Xeon)."]}